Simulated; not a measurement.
{"property": "hyperfine couplings of a paramagnetic defect, as ESR and ENDOR would see them", "host": "silicon", "formula": "Si", "defect": "C on a site of Si next to a vacancy of Si", "symbol": "C_Si–v_Si", "charge": -1, "spin_S": "1/2", "method": "Every coupling is calculated by DFT, and not measured, in the plane-wave PAW program VASP 6.6.1 (a patched build), with the tensors as in Szász, Hornos, Marsman and Gali (Phys. Rev. B 88, 075202). Each is under its method's name: the screened hybrid HSE06; DD-PBE0, an unscreened hybrid with a share of 1/ε∞ = 0.089 of exact exchange (with ε∞ from HSE06 in our DFT code); the meta-GGA r²SCAN; or the GGA PBEsol. With less exact exchange a trapped carrier tends to spread further. The cell has 216 sites, on r²SCAN's lattice from our DFT code, with the Γ point alone, a cutoff of 400 eV and the PAW files C and Si_GW. The starting structure and the spin came from an earlier search over sites, shapes and spins, in r²SCAN and HSE06 in our DFT code. HSE06 relaxed it at that spin, aiming at forces under 0.05 eV/Å. Each method was then made self-consistent at that one structure and spin, from HSE06's orbitals. To show the one k-point's error, which is probably smaller in the hybrids, PBEsol was also run on a 2×2×2 Monkhorst–Pack mesh. The contact term includes VASP's perturbative term for the core's polarisation at C, which VASP finds with a GGA's potential in every method. It leaves out the frozen core's polarisation at Si. The calculation is scalar-relativistic, with no spin–orbit coupling, and so has no g shift and no orbital term. It has no vibrations either. Nuclear spins, moments and abundances are from EasySpin's table, after Stone (IAEA INDC(NDS)-0658 and 0650).", "lab_check": "For nuclei other than transition-metal guests' own, the method passed its check against 73 measured couplings of 45 centres: HSE06's median error in a coupling's size was 7%, with 65 within 30%. DD-PBE0's was 7%, r²SCAN's 10% and PBEsol's 19%. HSE06's median error in 16 measured quadrupole couplings' sizes was 8%, and 58 of 71 centres had the point group of their source's model. Signs weren't checked, and many of the measured values were read from abstracts or from others' tables. Another 8 measured centres have no finished calculation.", "known_error": "In tests in HSE06 on a few centres, the largest coupling of the atom with the most spin changed by up to 7% in a cell twice as large (5 centres, in SiC, AlN, Si₃N₄ and HfO₂), by up to 3% with a higher cutoff and finer grids (9 centres), and by under 1% when relaxed further (10). In the first two of those tests, weaker couplings changed by up to 11% and 6%. All of those were at the Γ point. For five more centres in smaller cells of InGaZnO₄, In₂O₃ and ZnO, three of them at a mean-value point, the higher cutoff and finer grids changed none by over 4%. In narrower gaps the spin reaches further, and the errors are larger: for Se⁺ in Si, in PBEsol, 512 sites on a mesh changed the nearest Si's coupling by about 20%, and a weaker one by over a factor of two. Each PAW file was tested on a few small radicals or free ions, against all-electron X2C in PySCF in the same functional, with the coupling's operator by our own code. Each isotope below has VASP's error in a for the worst test with s-like spin, and for the worst with pure p or d spin, whose a comes from polarisation alone, where there was such a test. Those errors are percentages of the all-electron HSE06 value, and a positive one lies on the side away from zero. With p or d spin, much of r²SCAN's and PBEsol's difference from HSE06 in a is this error in the core's treatment, so b and the atoms' spins compare the functionals more fairly. The field gradients weren't tested in that way. Quadrupole couplings of B, Zn, Ga, Ge and In may be somewhat off. Searching 61 defects again, with three times the random moves, found a lower state at 7 of their 183 stable charges (4%).", "definitions": "Couplings are for H = S·A·I, with the state's whole spin S, and include the sign of the isotope's magnetic moment. The isotropic part a is the contact term. The axial part b is half of the dipolar principal value of largest size, so an axial tensor has a + 2b along its axis and a − b across it. At g = 2, 28.0 MHz splits a line by 1 mT. Vzz is the electric field gradient's principal value of largest size, and η is |Vxx − Vyy|/|Vzz|. In the methods other than HSE06, b and Vzz are from the principal values whose axes lie nearest to HSE06's. An atom's spin is the net spin, in electrons, of all the space that is nearer to it than to any other atom, so a vacancy's is shared among its neighbours. The parts by angular momentum are those within its PAW sphere, which misses much of a diffuse orbital and can take in some of a neighbour's. Places are in Å from the defect's middle. They and the axes are in the Cartesian frame of the primitive cell below. A small v is a vacancy.", "notes": ["Another state, with S = 3/2, was relaxed too, and in HSE06 lies 0.19 eV above this one."], "structure_in_HSE06": {"in_words": "One C lies 0.51 Å from a 4-fold site of Si, with 3 Si at 1.86 Å. A 4-fold site of Si is empty, 2.87 Å from the C.", "atoms_as_element_x_y_z_spin": ["C -0.83 0.83 0.83 0.02", "Si 0.51 1.75 1.74 0.00", "Si -1.74 1.75 -0.51 0.00", "Si -1.74 -0.52 1.74 0.00", "Si 1.88 -2.20 0.17 0.03", "Si -0.17 -2.20 -1.88 0.03", "Si 2.24 0.53 -2.24 0.55"]}, "spin_on_all_atoms_by_element": {"HSE06": {"C": 0.02, "Si": 0.98}, "DD-PBE0": {"C": 0.03, "Si": 0.97}, "r²SCAN": {"C": 0.03, "Si": 0.97}, "PBEsol": {"C": 0.04, "Si": 0.96}, "PBEsol on the mesh": {"C": 0.04, "Si": 0.96}}, "isotopes": {"¹³C": {"I": "1/2", "γ/2π_MHz/T": 10.708, "natural_abundance_percent": 1.07, "tests_on_radicals": {"with s-like spin": {"all_electron_a_in_HSE06_MHz": 288, "VASP's_error_percent": {"HSE06": 1, "r²SCAN": 9, "PBEsol": 5}}, "with pure p spin": {"all_electron_a_in_HSE06_MHz": 83.2, "VASP's_error_percent": {"HSE06": 5, "r²SCAN": 40, "PBEsol": 19}}, "VASP's_error_in_b_in_HSE06_percent": 3}}, "²⁹Si": {"I": "1/2", "γ/2π_MHz/T": -8.465, "natural_abundance_percent": 4.6832, "tests_on_radicals": {"with s-like spin": {"all_electron_a_in_HSE06_MHz": -416, "VASP's_error_percent": {"HSE06": 1, "r²SCAN": -5, "PBEsol": 2}}, "with pure p spin": {"all_electron_a_in_HSE06_MHz": -145, "VASP's_error_percent": {"HSE06": 3, "r²SCAN": -15, "PBEsol": 8}}, "VASP's_error_in_b_in_HSE06_percent": -1}}}, "about_the_shells": "No symmetry was imposed on the runs. The approximate point group has those of the crystal's operations that keep the nearby atoms within 0.07 Å (0.2 Å in a flexible network, if its bonds match), and the main spins and their couplings within 15%, in HSE06 or on a mesh if one was run. Spins and tensors are averaged over it, since the supercell and its k-point often have less symmetry than the defect. Where they split like nuclei by more than that, the group found is too low. A shell is the nuclei of one element that lie about as far from the defect's middle and whose principal values match within about 5% of the largest, by symmetry or by chance. Its values are their mean, and its place, neighbours and axis are those of one of them. Only the defect's own atoms, those with the most spin and the most strongly coupled are given, and none that lies nearly as close to the defect's image in the next cell. The values are for one frozen structure, whose spin can be gathered on fewer atoms than ESR finds. A real centre that hops or tunnels between like distortions shows their average, and one on another of the host's sites may differ.", "approximate_point_group": "Cs", "shells": [{"nucleus": "¹³C", "count": 1, "role": "the defect's own", "place_Å": "-0.83 0.83 0.83", "from_the_nearest_atom_with_the_most_spin_Å": 4.35, "neighbours": "3 Si at 1.86 Å", "spin_on_each_atom": {"HSE06": 0.019, "DD-PBE0": 0.026, "r²SCAN": 0.026, "PBEsol": 0.035, "PBEsol on the mesh": 0.036}, "spin_in_its_sphere_in_HSE06": {"s": 0.001, "p": 0.01}, "isotropic_a_MHz": {"HSE06": 4.36, "DD-PBE0": 4.77, "r²SCAN": 7.07, "PBEsol": 5.95, "PBEsol on the mesh": 5.62}, "core's_part_of_a_in_HSE06_MHz": -2.04, "axial_b_MHz": {"HSE06": 1.88, "DD-PBE0": 2.52, "r²SCAN": 2.53, "PBEsol": 3.19, "PBEsol on the mesh": 3.15}, "principal_values_in_HSE06_MHz": [8.13, 2.48, 2.48], "axis_of_b_in_HSE06": "0.69 -0.20 -0.69"}, {"nucleus": "²⁹Si", "count": 1, "role": "the one with the most spin in HSE06", "place_Å": "2.24 0.53 -2.24", "neighbours": "3 Si at 2.33 to 2.34 Å", "spin_on_each_atom": {"HSE06": 0.546, "DD-PBE0": 0.492, "r²SCAN": 0.53, "PBEsol": 0.403, "PBEsol on the mesh": 0.428}, "spin_in_its_sphere_in_HSE06": {"s": 0.036, "p": 0.18, "d": -0.002}, "isotropic_a_MHz": {"HSE06": -300, "DD-PBE0": -263, "r²SCAN": -328, "PBEsol": -233, "PBEsol on the mesh": -242}, "axial_b_MHz": {"HSE06": -57.6, "DD-PBE0": -52.4, "r²SCAN": -56.1, "PBEsol": -42.5, "PBEsol on the mesh": -45.0}, "principal_values_in_HSE06_MHz": [-415, -243, -242], "axis_of_b_in_HSE06": "0.57 0.58 -0.57"}, {"nucleus": "²⁹Si", "count": 2, "place_Å": "2.19 3.26 -4.90", "from_the_nearest_atom_with_the_most_spin_Å": 3.81, "neighbours": "4 Si at 2.35 to 2.36 Å", "spin_on_each_atom": {"HSE06": 0.037, "DD-PBE0": 0.037, "r²SCAN": 0.038, "PBEsol": 0.036, "PBEsol on the mesh": 0.038}, "spin_in_its_sphere_in_HSE06": {"s": 0.004, "p": 0.013, "d": 0.001}, "isotropic_a_MHz": {"HSE06": -31.9, "DD-PBE0": -30.4, "r²SCAN": -34.8, "PBEsol": -29.5, "PBEsol on the mesh": -30.9}, "axial_b_MHz": {"HSE06": -4.72, "DD-PBE0": -4.71, "r²SCAN": -4.81, "PBEsol": -4.32, "PBEsol on the mesh": -4.47}, "principal_values_in_HSE06_MHz": [-41.3, -27.7, -26.7], "axis_of_b_in_HSE06": "0.60 0.56 -0.57"}, {"nucleus": "²⁹Si", "count": 1, "place_Å": "4.93 0.53 -4.93", "from_the_nearest_atom_with_the_most_spin_Å": 3.8, "neighbours": "4 Si at 2.36 Å", "spin_on_each_atom": {"HSE06": 0.037, "DD-PBE0": 0.037, "r²SCAN": 0.036, "PBEsol": 0.035, "PBEsol on the mesh": 0.037}, "spin_in_its_sphere_in_HSE06": {"s": 0.003, "p": 0.013, "d": 0.001}, "isotropic_a_MHz": {"HSE06": -27.6, "DD-PBE0": -24.3, "r²SCAN": -28.8, "PBEsol": -19.8, "PBEsol on the mesh": -25.8}, "axial_b_MHz": {"HSE06": -4.76, "DD-PBE0": -4.7, "r²SCAN": -4.74, "PBEsol": -4.29, "PBEsol on the mesh": -4.48}, "principal_values_in_HSE06_MHz": [-37.1, -23.4, -22.3], "axis_of_b_in_HSE06": "0.56 0.61 -0.56"}, {"nucleus": "²⁹Si", "count": 2, "place_Å": "-0.17 -2.20 -1.88", "from_the_nearest_atom_with_the_most_spin_Å": 3.66, "neighbours": "3 Si at 2.37 to 2.49 Å", "spin_on_each_atom": {"HSE06": 0.026, "DD-PBE0": 0.027, "r²SCAN": 0.024, "PBEsol": 0.028, "PBEsol on the mesh": 0.028}, "spin_in_its_sphere_in_HSE06": {"s": 0.003, "p": 0.003, "d": 0.002}, "isotropic_a_MHz": {"HSE06": -31.8, "DD-PBE0": -30.5, "r²SCAN": -36.5, "PBEsol": -29.2, "PBEsol on the mesh": -29.1}, "axial_b_MHz": {"HSE06": -2.01, "DD-PBE0": -1.94, "r²SCAN": -1.99, "PBEsol": -1.9, "PBEsol on the mesh": -1.58}, "principal_values_in_HSE06_MHz": [-35.8, -30.6, -29.0], "axis_of_b_in_HSE06": "0.72 0.40 0.56"}, {"nucleus": "²⁹Si", "count": 2, "place_Å": "-1.82 -3.51 -0.79", "from_the_nearest_atom_with_the_most_spin_Å": 5.91, "neighbours": "4 Si at 2.34 to 2.38 Å", "spin_on_each_atom": {"HSE06": 0.025, "DD-PBE0": 0.025, "r²SCAN": 0.026, "PBEsol": 0.025, "PBEsol on the mesh": 0.025}, "spin_in_its_sphere_in_HSE06": {"s": 0.002, "p": 0.01}, "isotropic_a_MHz": {"PBEsol": -14.2, "PBEsol on the mesh": -20.9}, "axial_b_MHz": {"HSE06": -3.4, "DD-PBE0": -3.47, "r²SCAN": -3.54, "PBEsol": -3.46, "PBEsol on the mesh": -3.18}, "principal_values_in_HSE06_MHz": [-24.6, -14.5, -14.3], "axis_of_b_in_HSE06": "0.66 0.55 -0.52"}, {"nucleus": "²⁹Si", "count": 1, "place_Å": "6.28 -0.83 -6.29", "from_the_nearest_atom_with_the_most_spin_Å": 5.88, "neighbours": "4 Si at 2.35 to 2.36 Å", "spin_on_each_atom": {"HSE06": 0.016, "DD-PBE0": 0.016, "r²SCAN": 0.016, "PBEsol": 0.016, "PBEsol on the mesh": 0.017}, "spin_in_its_sphere_in_HSE06": {"s": 0.002, "p": 0.005}, "isotropic_a_MHz": {"HSE06": -13.0, "DD-PBE0": -13.3, "r²SCAN": -14.2, "PBEsol": -15.5, "PBEsol on the mesh": -14.0}, "axial_b_MHz": {"HSE06": -1.91, "DD-PBE0": -1.94, "r²SCAN": -1.92, "PBEsol": -1.82, "PBEsol on the mesh": -1.86}, "principal_values_in_HSE06_MHz": [-16.8, -11.3, -10.9], "axis_of_b_in_HSE06": "0.61 -0.50 -0.61"}, {"nucleus": "²⁹Si", "count": 2, "place_Å": "6.27 4.61 -0.83", "from_the_nearest_atom_with_the_most_spin_Å": 5.91, "neighbours": "4 Si at 2.36 Å", "spin_on_each_atom": {"HSE06": 0.016, "DD-PBE0": 0.016, "r²SCAN": 0.016, "PBEsol": 0.016, "PBEsol on the mesh": 0.016}, "spin_in_its_sphere_in_HSE06": {"s": 0.001, "p": 0.006}, "isotropic_a_MHz": {"HSE06": -11.6, "DD-PBE0": -11.3, "r²SCAN": -12.6, "PBEsol": -11.5, "PBEsol on the mesh": -14.0}, "axial_b_MHz": {"HSE06": -1.94, "DD-PBE0": -1.96, "r²SCAN": -1.96, "PBEsol": -1.87, "PBEsol on the mesh": -1.73}, "principal_values_in_HSE06_MHz": [-15.5, -9.9, -9.47], "axis_of_b_in_HSE06": "0.61 0.60 0.52"}], "agreement_between_methods": {"about": "Each is against HSE06. The overlap is 1 − Σ|s − s′|/Σ(|s| + |s′|) over all atoms, and is 1 where their spins are the same. The counts and the mean are over the shells above that have a principal value of 5 MHz or more in HSE06, and the mean is of the changes' sizes, in the principal value whose axis lies nearest to that of HSE06's largest.", "DD-PBE0": {"overlap_of_the_atoms'_spins": 0.95, "shells_with_the_same_sign_of_a": "8 of 8", "same_strongest_shell": true, "mean_change_in_the_largest_principal_value_percent": 8}, "r²SCAN": {"overlap_of_the_atoms'_spins": 0.96, "shells_with_the_same_sign_of_a": "8 of 8", "same_strongest_shell": true, "mean_change_in_the_largest_principal_value_percent": 13}, "PBEsol": {"overlap_of_the_atoms'_spins": 0.86, "shells_with_the_same_sign_of_a": "8 of 8", "same_strongest_shell": true, "mean_change_in_the_largest_principal_value_percent": 18}}, "host_crystal": {"space_group": "Fd-3m", "primitive_cell_Å": ["0.0000 2.7221 -2.7221", "-2.7221 -2.7221 0.0000", "0.0000 2.7221 2.7221"], "supercell_matrix": [[-3, -6, -3], [-3, 0, 3], [-3, 0, -3]], "nearest_image_Å": 16.3}, "run_times": ["a rough start in PBEsol or PBEsol+U, an HSE06 relaxation, and the couplings in HSE06 and then in the three other methods, and in PBEsol on a mesh, in VASP (215 atoms): 6,549 s on 32 vCPUs (AMD EPYC).", "a rough start in PBEsol or PBEsol+U and an HSE06 relaxation of the other state, in VASP (215 atoms): 3,520 s on 32 vCPUs (AMD EPYC)."]}